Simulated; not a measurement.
{"formula": "RaZnO2", "space_group": "P3_121", "property": "electric field gradients and quadrupole couplings", "method": {"name": "r²SCAN", "program": "dft", "known_error": "In our tests on 74 crystals, 83 quadrupole couplings of various elements lay typically 10% from the measured ones, and within 25% four times in five, though small ones can be far off."}, "notes": ["The gradients are for atoms at rest. Vzz is the tensor's principal value of largest size. A coupling is the size of eQVzz/h, for the isotope's tabulated quadrupole moment Q (Stone, IAEA, INDC(NDS)-0833, 2021).", "We haven't compared a gradient at Ra with measurement, so the known error doesn't cover it.", "The values leave out spin–orbit coupling.", "The remaining notes are on the crystal's structure and ground state.", "Nearly all the compounds of Ra from which the hull is built are copies of like elements' compounds, so a missing competing phase is likelier than usual.", "The gap of an oxide of Zn, Cd, In or tetravalent Sn in r²SCAN is often half the real one."], "values": {"sites": {"Ra": {"Vzz_1e21_V_per_m2": 13.7, "asymmetry": 0.71}, "Zn": {"Vzz_1e21_V_per_m2": -6.74, "asymmetry": 0.24, "Vzz_axis": "at 25° to its shortest bond (to O)", "isotope": "67Zn", "quadrupole_coupling_size_MHz": 19.9, "highest_NQR_line_MHz": 5.9}, "O": {"Vzz_1e21_V_per_m2": 7.72, "asymmetry": 0.12, "isotope": "17O", "quadrupole_coupling_size_MHz": 4.78, "highest_NQR_line_MHz": 1.43}}}, "structure": {"cell": {"a": 5.984, "c": 6.864}, "sites": [["Ra", "3a", 0.3461, 0, "1/3"], ["Zn", "3b", 0.4202, 0, "5/6"], ["O", "6c", 0.1409, 0.7108, 0.9649]], "relaxed_in": "r²SCAN", "starting_structure": "a guess, made by putting other elements into another crystal's structure, with its cell estimated from like compounds, by learned potentials and a fit to DFT's volumes"}, "ground_state": {"method": "r²SCAN", "program": "dft", "energy_above_hull_meV_per_atom": 0, "magnetic_order": "none"}, "run_times": {"this_property": ["r²SCAN single point with electric field gradients (12 atoms, 243 k-points): 28 s on 4 vCPUs (Intel Xeon)."]}}